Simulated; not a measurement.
{"formula": "Mg2Si2As3P", "space_group": "C2", "property": "point defect", "of": {"defect": "Si on Mg's site"}, "method": {"name": "r²SCAN supercell at one k-point, searched from several starting structures in PBEsol, corrected for its size, and set against HSE06's band edges", "program": "VASP 6.6.1, with our DFT code for the band edges and the permittivity, and pydefect 0.10.1 for the correction"}, "notes": ["Charges from +2 to −2 were calculated, in a supercell of 48 atoms whose images lie 10.7 Å apart. There, at one mean-value k-point, away from Γ, VASP relaxed 19 defect structures with PBEsol, and then, with r²SCAN, the best at each charge that the defect held. A relaxation stops, often at its first step in the second functional, once it is predicted to gain under 4 meV more in the first or 8 meV in the second, and that gain is counted. One that runs out of steps may have up to 50 meV left. The size correction (after Kumagai and Oba) uses a static permittivity of 10.6 to 10.9 by axis.", "The remaining notes are on the crystal's structure and ground state.", "The gap in r²SCAN is typically 20 to 30% too narrow, by our tests."], "caution": "Some of these results are doubtful; see the notes after them.", "structure": {"cell": {"a": 12.021, "b": 5.885, "c": 5.848, "beta": 118.53}, "sites": [["Mg", "4c", 0.1212, 0, 0.8647], ["Si", "4c", 0.123, 0.4879, 0.3784], ["As", "2a", 0, 0.7034, 0], ["As", "4c", 0.2501, 0.7409, 0.7149], ["P", "2b", 0, 0.2853, 0.5]], "relaxed_in": "r²SCAN", "starting_structure": "a calculated one from the Open Quantum Materials Database"}, "values": {"host_band_gap_eV": 1.84, "stable_charges": null, "transition_levels": [{"charges": "+2/+1", "above_valence_band_eV": null, "below_conduction_band_eV": null}, {"charges": "+1/0", "above_valence_band_eV": null, "below_conduction_band_eV": null}], "formation_energy_with_fermi_level_at_valence_band_top_eV": {"+2": -0.41, "+1": null, "0": 2.08, "-1": 4.21, "-2": 6.51}, "formation_energy_with_fermi_level_in_mid_gap_eV": null, "growth_for_these_energies": {"favours_the_defect": "most", "chemical_potentials_from_elements_at_0_K_eV": {"Si": 0.0, "Mg": -1.19}, "in_equilibrium_with": ["solid MgSiAs₂ from the Materials Project", "solid SiAs (structure by analogy)"]}, "opposite_growth": {"chemical_potentials_from_elements_at_0_K_eV": {"Si": -0.28, "Mg": -1.28}, "in_equilibrium_with": ["solid MgSiAs₂ from the Materials Project", "solid Mg₃As₂ from the Materials Project", "solid MgAs₄ from the Materials Project"], "adds_to_formation_energy_eV": 0.19}, "unpaired_electrons": {"+2": 0, "+1": 1, "0": 0}}, "ground_state": {"method": "r²SCAN", "program": "our DFT code", "energy_above_hull_meV_per_atom": 2, "magnetic_order": "none"}, "notes_on_the_results": {"notes": ["Aligned by the mean electrostatic potential, HSE06's valence-band top lies 0.24 eV below r²SCAN's, and its conduction-band bottom 0.07 eV above r²SCAN's, whose gap is 1.52 eV with the supercell's settings. Unless it is said below, a deep level stays put while those edges move, so its depth changes by that edge's shift.", "The charges' crossing (+2/0) lies 1.24 eV above the valence-band top. No negative state was found to be stable in the gap (though the crossing (0/−1) lies only 0.30 eV inside the conduction band).", "At a charge of +2, it has 1 P at 2.37 Å and 3 As at 2.44 to 2.48 Å, where Mg had 1 P at 2.55 Å and 3 As at 2.61 Å. At a charge of 0, it has 1 P at 2.37 Å and 3 As at 2.53 to 2.58 Å, where Mg had 1 P at 2.55 Å and 3 As at 2.61 Å, and lies 0.3 Å off the site. At a charge of +1 the defect has the localised electron. 26% of its orbital is on one Si, with 18% on one As and 13% on one P nearby. The Si's bond to P, of 2.37 Å, lengthens by 0.09 Å, and its 3 bonds to As, of 2.44 to 2.48 Å, lengthen by 0.09 Å.", "These energies put the crystal 2 meV per atom above its competing phases of other formulas, which is within the functional's error, so it is taken as level with them, which narrows the chemical potentials' range or fixes them.", "The following capture's numbers are only for information, and aren't settled, since the energy of one of its two charges isn't. At a charge of +1 the defect can capture a hole from the valence-band top, which frees 1.10 eV. The atoms then move, by 3.5 amu^½ Å in mass-weighted distance, and give 0.51 eV to phonons, so the emission peaks at 0.59 eV. Of that relaxation, 0.05 eV is the correction for the cell's size, mostly for the ions' polarisation beyond it. The motion and its forces are only those within the cell. By the forces that set off that motion, the phonons' mean energy is 30 meV, and so the Huang–Rhys factor is 17. That makes the band 0.29 eV wide at half its height in the cold, and 0.40 eV at 300 K. The two states' parabolas cross 0.17 eV up, which is the classical barrier to capture without light. Any error in HSE06's gap passes into these energies.", "At a charge of +1 the electron is loosely trapped. In our tests such ones came out up to 1.1 eV deeper than in HSE06, so that charge's energy and levels aren't settled. That charge may be the lowest in mid-gap, so the energy there isn't settled.", "These numbers aren't settled, and are only for information. The charges that came out stable are +2, +1 and 0. With the Fermi level at the valence-band top, the formation energy came out at 0.69 eV at a charge of +1. A localised carrier's energy is from an orbital of the distorted cell without it, and moves with its band edge from r²SCAN to HSE06. Counted from the valence-band top, the runs put the level (+2/+1) at 1.10 eV and the level (+1/0) at 1.39 eV. In mid-gap the formation energy came out at 1.42 eV.", "With the Fermi level less than 0.21 eV above the valence-band top its energy is below zero, so it would form until it had pushed the Fermi level back.", "At a charge of −1, where it isn't stable, the last carriers may be the band's own, which only so small a cell holds near the defect. Only the nearest neighbours are listed, so longer bonds may be left out."], "on_the_method": {"known_error": "This sort of defect wasn't checked systematically, but donors' levels deeper than 0.1 eV were 0.4 eV from measured ones on average, and anion vacancies' 0.6 eV; formation energies were 0.5 eV off for Schottky and Frenkel pairs, nearly all in halides, and a like calculation of neutral oxygen vacancies was 0.8 eV off."}}, "run_times": {"this_property": ["Our DFT code, r²SCAN single point (8 atoms, 60 k-points): 12 s on 4 vCPUs (Intel Xeon Platinum 8259CL).", "Our DFT code, HSE06 single point with band energies (8 atoms, 60 k-points, bands at 4 k-points): 65 s on 16 vCPUs (AMD EPYC).", "Our DFT code, r²SCAN single point with band energies (8 atoms, 5×5×5 k-mesh, bands at 4 k-points): 11 s on 4 vCPUs (AMD EPYC).", "Our DFT code, r²SCAN DFPT Γ-point phonons, permittivity and Born charges with their ground state (8 atoms, 75 k-points, further k-points of its own for the field's response): 75 s on 4 vCPUs (Intel Xeon 6975P-C).", "pydefect, finite-size charge corrections, 21 runs: 2 to 3 s each on 4 vCPUs (AMD EPYC), summing to 44 s.", "Its runs, timed or not, include those on the perfect crystal, and any on an element, but not those behind its hull of competing phases."]}}